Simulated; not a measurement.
{"formula": "RaNpO3", "space_group": "Imma", "property": "band gap", "method": {"name": "HSE06, without phonons or spin–orbit coupling", "program": "dft", "known_error": "We have no test on such magnets, and in our tests on four magnetic dioxides of actinides HSE06 missed the measured gap by 0.3 eV on average."}, "notes": ["Spin–orbit coupling, which is left out, splits a partly filled f shell, and may change this gap markedly.", "Coordinates of k are in the reciprocal axes of the conventional cell.", "The remaining notes are on the crystal's structure and ground state.", "Nearly all the compounds of Ra from which the hull is built are copies of like elements' compounds, so a missing competing phase is likelier than usual.", "A partly filled 5f shell has several states in r²SCAN, and a calculation can end in one that is up to 0.1 eV per atom above the lowest, with another gap and another ranking of the magnetic orders.", "The ground state's moments on neptunium are the spins alone, without the orbital moments that spin–orbit coupling brings. The real moments on neptunium, and their order, may be quite different, or they may vanish.", "r²SCAN puts the filled 5f levels of neptunium too high and the empty ones too low, so the real gap may be much wider than r²SCAN's, as it was by 1.5 to 2 eV in our tests of three dioxides.", "r²SCAN can choose the wrong magnetic order, or give one to a crystal that really has none."], "caution": "Some of these results are doubtful; see the notes after them.", "values": {"band_gap_eV": 3.64, "gap_type": "indirect", "valence_top_at": "zone-boundary point k = (0, 0.5, 0.5)", "conduction_bottom_at": "Γ", "least_direct_gap_eV": 3.76, "least_direct_gap_at": "zone-boundary point k = (0, 0.5, 0.5)", "band_gap_with_spin_orbit_eV": null}, "structure": {"cell": {"a": 6.286, "b": 8.87, "c": 6.327}, "sites": [["Ra", "4e", 0, 0.25, 0.4964], ["Np", "4a", 0, 0, 0], ["O", "4e", 0, 0.25, 0.9432], ["O", "8g", 0.25, 0.0304, 0.25]], "relaxed_in": "r²SCAN", "starting_structure": "a guess, made by putting other elements into another crystal's structure, with its cell estimated from like compounds, by learned potentials and a fit to DFT's volumes"}, "ground_state": {"method": "r²SCAN", "program": "dft", "energy_above_hull_meV_per_atom": 0, "band_gap_eV": 1.66, "band_gap_with_spin_orbit_eV": 1.45, "magnetic_order": "antiferromagnetic"}, "notes_on_the_results": {"notes": ["HSE06's state is the lower of two that were found with the d or f orbitals filled differently, by 19 meV per atom.", "HSE06 with spin–orbit coupling isn't set up here for magnets. The change that the coupling makes in r²SCAN would leave a gap of 3.44 eV, but what it does to this partly filled shell there needn't hold in HSE06.", "The remaining notes are on the crystal's structure and ground state.", "The crystal's relaxation began in space group Pnma with 20 atoms in the primitive cell, and ended within 0.03 Å of the higher symmetry of space group Imma.", "A run with spin–orbit coupling can settle in several states, so it was started both afresh and from the saved density of a run without the coupling. The start from the density gives the values with the coupling, since it ended 146 meV per Np atom below the fresh start, which had a gap of 1.24 eV. These starts can't rule out a still lower state. Each run that read the density was on the DFT code, and its time includes a repeat of the run that saved it."]}, "run_times": {"this_property": ["HSE06 single point with band energies, 2 runs (10 atoms, 48 k-points, spin-polarised): 3.2 min (bands at 3 k-points) and 4.0 min (bands at 2 k-points) on 16 vCPUs (AMD EPYC).", "PBEsol+U single point, 3 runs (10 atoms, 16 k-points, spin-polarised): 6 to 32 s each on 4 vCPUs (AMD EPYC), summing to 47 s.", "PBEsol+U search for the lowest filling of the orbitals (10 atoms, 16 k-points, spin-polarised, light settings): 80 s on 4 vCPUs (AMD EPYC).", "Together these used 2.1 vCPU-hours."]}}